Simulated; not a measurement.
{"formula": "TlMgGaO4", "space_group": "R3m", "property": "refractive index and optical absorption", "method": {"name": "r²SCAN by independent particles, moved to HSE06's gap, without excitons, local fields, phonons or spin–orbit coupling", "program": "dft", "known_error": "In our tests on 54 crystals with direct gaps over 1.2 eV, it missed the refractive index measured below the gap by 3% on average, while Abbe numbers were about a quarter too high, and absorption near the edge was often only half the measured."}, "notes": ["If p, d or f levels of Tl form a band edge, spin–orbit coupling mixes them, which can brighten a weak or forbidden transition, though not one that parity forbids, and can shrink the spread between polarisations.", "The onsets share the error of HSE06's gap. In our tests on 31 oxides and halides of Zn, Cd, Ga, In, Ge, Sn or Sb, HSE06's gap was nearly always narrower than the measured one, by 0.55 eV on average.", "The remaining notes are on the crystal's structure and ground state.", "The gap in r²SCAN is typically 20 to 30% too narrow, by our tests."], "caution": "Some of these results are doubtful; see the notes after them.", "values": {"refractive_index_at_long_wavelengths": 2.02, "electronic_permittivity": 4.06, "refractive_index_at_589_nm": 2.1, "refractive_index_at_589_nm_by_polarisation": {"across c": 2.11, "along c": 2.07}, "birefringence_at_long_wavelengths": 0.046, "birefringence_at_589_nm": 0.041, "abbe_number": null, "onset_of_direct_absorption_at_1_per_μm_eV": 2.89, "onset_above_band_gap_eV": 0.5, "onset_of_direct_absorption_at_10_per_μm_eV": 3.65, "direct_absorption_at_589_nm_per_μm": 0, "efficiency_of_an_ideal_solar_cell_0.5_μm_thick_by_direct_absorption_percent": 7.4}, "structure": {"cell": {"a": 3.405, "c": 25.509}, "sites": [["Tl", "3a", 0, 0, 0], ["Mg", "3a", 0, 0, 0.2117], ["Ga", "3a", 0, 0, 0.7874], ["O", "3a", 0, 0, 0.1241], ["O", "3a", 0, 0, 0.2901], ["O", "3a", 0, 0, 0.7126], ["O", "3a", 0, 0, 0.8633]], "relaxed_in": "r²SCAN", "starting_structure": "a calculated one, made by putting other elements into a structure from the Materials Project or the Crystallography Open Database and relaxing it with the learned potential PET-OMat"}, "ground_state": {"method": "r²SCAN", "program": "dft", "energy_above_hull_meV_per_atom": 43, "magnetic_order": "none"}, "notes_on_the_results": {"notes": ["Every transition is moved up by 0.91 eV, which makes the least direct gap 2.42 eV, as in HSE06. The band gap in HSE06 is 2.39 eV, and without phonons nothing is absorbed between the two.", "The transition across r²SCAN's least direct gap, at Γ, is weak: its Kane energy 2|p|²/m is 0.16 eV, as a mean over polarisations (0.23 across c and 0.00 along c). That is summed over the 2 transitions within about 0.03 eV of the lowest. The first transition at that point whose mean Kane energy is 1 eV or more lies 0.48 eV higher.", "Direct absorption that is under 1 per μm, but can still matter in a thick piece, begins at the least direct gap of 2.42 eV.", "Some polarisation reaches 1 per μm at 2.82 eV, and at 3.02 eV all of them do, a spread of 0.20 eV. By axis, it is first reached at 3.02 eV across c and 2.82 eV along c.", "Up to 9 eV, the mean ε₂, smoothed by 0.1 eV, has peaks of 2.2 at 4.4 eV and 3.8 at 7.5 eV.", "The mean index rises by 0.0882 from 656 to 486 nm, for an Abbe number of 12.5, which doesn't count, since the crystal absorbs at or near those wavelengths.", "Sunlight (AM1.5G) offers 7.7 mA/cm² above the band gap of 2.39 eV, of which a film 500 nm thick on a mirror, with no reflection at its front, absorbs 3.9. With only the radiative loss of a perfect absorber with that gap, a film's efficiency would be 7.4%.", "Spin–orbit coupling, which is left out, narrows the least direct gap by 0.06 eV, and may move the onsets by as much."]}, "run_times": {"this_property": ["HSE06 single point (7 atoms, 256 k-points): 11 s on 16 vCPUs (Intel Xeon).", "r²SCAN single point with independent-particle optics (7 atoms, 256 k-points, 50 bands, k·p interpolation between the k-points): 33 s on 4 vCPUs (Intel Xeon).", "r²SCAN single point with independent-particle optics (7 atoms, 256 k-points, 1 k-point for the optics, 11 empty bands): 16 s on 4 vCPUs (Intel Xeon).", "Together these used 6.2 vCPU-minutes."]}}